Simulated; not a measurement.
{"formula": "C11H20AuClN4O", "space_group": "P-1", "property": "band gap", "method": {"name": "HSE06, without phonons or spin–orbit coupling, but for the values that name the coupling", "program": "dft", "known_error": ""}, "notes": ["The change that spin–orbit coupling makes to the gap is from HSE06 made self-consistent with it.", "Coordinates of k are in the reciprocal axes of the conventional cell."], "structure": {"cell": {"a": 7.303, "b": 9.806, "c": 10.608, "alpha": 112.72, "beta": 90.05, "gamma": 98.42}, "sites": [["N", "2i", 0.1452, 0.2951, 0.1574], ["N", "2i", 0.2073, 0.168, 0.2727], ["N", "2i", 0.2857, 0.8291, 0.6617], ["N", "2i", 0.3412, 0.6999, 0.7762], ["H", "2i", -0.0115, 0.2614, 0.979], ["H", "2i", 0.0631, 0.4828, 0.3205], ["H", "2i", 0.0811, 0.4512, 0.0838], ["H", "2i", 0.1409, 0.3159, 0.4714], ["H", "2i", 0.1405, 0.9667, 0.3037], ["H", "2i", 0.1395, 0.9006, 0.5361], ["H", "2i", 0.1829, 0.0294, 0.7105], ["H", "2i", 0.2263, 0.3261, 0.9793], ["H", "2i", 0.2648, 0.5497, 0.8695], ["H", "2i", 0.3236, 0.1012, 0.4138], ["H", "2i", 0.3288, 0.6725, 0.461], ["H", "2i", 0.342, 0.7409, 0.9822], ["H", "2i", 0.3186, 0.2946, 0.6858], ["H", "2i", 0.3605, -0.0036, 0.239], ["H", "2i", 0.3219, 0.7136, 0.2152], ["H", "2i", 0.3648, 1.0053, 0.5973], ["H", "2i", 0.3973, 0.5032, 0.6109], ["H", "2i", 0.4624, 0.2042, 0.8238], ["H", "2i", 0.4765, 0.5983, 0.113], ["H", "2i", 0.5048, 0.6273, 0.8907], ["Au", "2i", 0.2546, 0.0015, 0.9681], ["C", "2i", 0.1123, 0.3767, 0.2914], ["C", "2i", 0.1083, 0.3361, 0.0431], ["C", "2i", 0.1515, 0.296, 0.3643], ["C", "2i", 0.203, 0.1654, 0.1442], ["C", "2i", 0.2404, 0.9483, 0.624], ["C", "2i", 0.2603, 0.0504, 0.3096], ["C", "2i", 0.2959, 0.834, 0.7908], ["C", "2i", 0.3245, 0.6951, 0.5685], ["C", "2i", 0.36, 0.6133, 0.6411], ["C", "2i", 0.3643, 0.6509, 0.8868], ["C", "2i", 0.4682, 0.7029, 0.2012], ["O", "2i", 0.4534, 0.2965, 0.6769], ["Cl", "2i", 0.04, 0.2953, 0.7038]], "relaxed_in": "r²SCAN+rVV10", "starting_structure": "a measured one from the Crystallography Open Database"}, "values": {"band_gap_eV": 3.95, "gap_type": "indirect", "valence_top_at": "zone-boundary point k = (0.5, −0.5, 0)", "conduction_bottom_at": "zone-boundary point k = (0, 0.5, 0)", "least_direct_gap_eV": 4.01, "least_direct_gap_at": "zone-boundary point k = (0, 0, 0.5)", "band_gap_with_spin_orbit_eV": 3.87, "least_direct_gap_with_spin_orbit_eV": 3.94}, "ground_state": {"method": "r²SCAN+rVV10", "program": "dft", "energy_above_hull_meV_per_atom": 187, "band_gap_eV": 3.2, "band_gap_with_spin_orbit_eV": 3.13, "magnetic_order": "none"}, "run_times": {"this_property": ["HSE06 single point with band energies, 2 runs (76 atoms, 8 k-points): 23 s (bands at 4 k-points) and 38 s (bands at 1 k-point) on 32 vCPUs.", "HSE06+SOC single point with band energies (76 atoms, 8 k-points, bands at 1 k-point): 3.2 min on 32 vCPUs (Intel Xeon).", "Together these used 2.3 vCPU-hours."]}}